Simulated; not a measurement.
{"formula": "MnGa2MoO6", "space_group": "C2/c", "property": "lattice thermal conductivity", "of": {"temperature_K": 300}, "method": {"name": "the phonons' Boltzmann equation with three-phonon, four-phonon and isotope scattering but none by spins, and wave-like tunnelling between branches, on forces from r²SCAN+U", "program": "The DFT code, phono3py 4.13 and FourPhonon 1.3, with our own scripts for the force constants", "known_error": "In our test of r²SCAN near 300 K on 44 crystals that are bonded in three dimensions, it lay typically 13% above single crystals' measured values and 50% above polycrystals', and one in ten was off by a factor of 2. None of those was a metal or a magnet, or held hydrogen."}, "notes": ["The conductivity is a mean over directions, for the perfect lattice as it is at 0 K, whether or not that survives to this temperature.", "The force constants were fitted to the forces in 70 randomly displaced supercells, with Born charges found by perturbation theory with PBEsol+U, on the crystal as relaxed in that, with a U of 3.9 eV on Mn and 4.38 eV on Mo.", "The forces are those of the antiferromagnetic state that was calculated, at 0 K. Heat that the spins carry is left out, and so is their scattering of phonons. That scattering would lower the lattice's part, above all where the spins are disordered. In our test at 300 K, MnF₂, MnO and MnTe, and NiO and Fe₂O₃ with a U, came out at 0.7 to 1.4 times their measured conductivities, but Cr₂O₃ at 3.4 times.", "The strongest bonds set the cubic forces' share, which says little of a loosely held atom.", "The carriers' medians are weighted by the heat that each mode carries, and that of the free path needn't be the product of the other two. These medians follow whichever modes still carry the heat, so more scattering can raise them.", "Branches are counted from the lowest at each wavevector.", "The phonons' mesh has 350 wavevectors, and a listed mode's share of the heat is that of all its equivalent wavevectors together. The modes nearest Γ also stand for the longer waves that the mesh misses, so their shares, and those of the lowest frequencies, depend on the mesh.", "Tunnelling between branches is in the conductivity, and is left out of the shares of the heat and of the medians.", "The crystal is taken as perfectly ordered, and any mixing of its elements on one kind of site, as in a solid solution, would usually lower the conductivity, and greatly if their masses differ widely.", "The heat capacity and the diffusivity too are the vibrations' alone.", "Wavevectors q are in the reciprocal axes of the conventional cell.", "The remaining notes are on the crystal's structure and ground state.", "The gap in r²SCAN+U may be too narrow, but a U on Mo or W can also open a gap in a crystal that is really a metal.", "r²SCAN+U can choose the wrong magnetic order, or give one to a crystal that really has none."], "caution": "The crystal's structure or ground state is in some doubt; see the notes after the results.", "values": {"conductivity_W_per_m_K": 11, "conductivity_by_axis_W_per_m_K": {"a": 9.0, "b": 9.6, "c": 13}, "isotopically_pure_conductivity_W_per_m_K": 11, "conductivity_in_100_nm_grains_W_per_m_K": 5.7, "conductivity_by_axis_within_one_100_nm_grain_W_per_m_K": {"a": 4.9, "b": 5.0, "c": 7.2}, "frequency_below_which_heat_is_carried_in_100_nm_grains_cm-1": {"50%": 83, "90%": 211}, "percent_of_heat_by_the_lowest_three_branches_in_100_nm_grains": 65, "lattice_thermal_diffusivity_mm2_per_s": 3.9, "isochoric_heat_capacity_MJ_per_m3_K": 2.69, "heat_carriers": {"median_free_path_nm": 84, "median_speed_km_per_s": 3.2, "median_lifetime_ps": 21, "percent_of_heat_capacity_that_carries_half_the_heat": 0.56}, "frequency_below_which_heat_is_carried_cm-1": {"50%": 64, "90%": 159}, "percent_of_heat_by_frequency_cm-1": {"0 to 25": 5, "25 to 50": 33, "50 to 75": 25, "75 to 100": 17, "100 to 125": 4, "125 to 150": 5, "150 to 175": 3, "175 to 200": 2, "200 to 225": 1, "over 225": 5}, "percent_of_heat_by_branch": {"1": 25, "2": 34, "3": 21, "4": 2, "5": 1, "6": 1, "7 to 60": 15}, "modes_that_carry_the_most_heat": [{"branch": 2, "at": "q = (0, 1/5, 0)", "equivalent_wavevectors": 2, "frequency_cm-1": 27, "speed_km_per_s": 3.7, "lifetime_ps": 170, "percent_of_heat": 3.9}, {"branch": 3, "at": "q = (1/5, 0, 0)", "equivalent_wavevectors": 2, "frequency_cm-1": 46, "speed_km_per_s": 6.4, "lifetime_ps": 52, "percent_of_heat": 3.4}, {"branch": 2, "at": "q = (0, 0, 1/7)", "equivalent_wavevectors": 2, "frequency_cm-1": 33, "speed_km_per_s": 3.6, "lifetime_ps": 120, "percent_of_heat": 3.3}, {"branch": 3, "at": "q = (0, 0, 1/7)", "equivalent_wavevectors": 2, "frequency_cm-1": 65, "speed_km_per_s": 7.0, "lifetime_ps": 26, "percent_of_heat": 2.8}, {"branch": 2, "at": "q = (1/5, 1/5, 0)", "equivalent_wavevectors": 4, "frequency_cm-1": 34, "speed_km_per_s": 3.4, "lifetime_ps": 79, "percent_of_heat": 2.6}, {"branch": 3, "at": "q = (0, 1/5, 1/7)", "equivalent_wavevectors": 4, "frequency_cm-1": 80, "speed_km_per_s": 6.4, "lifetime_ps": 18, "percent_of_heat": 2.5}, {"branch": 1, "at": "q = (0, 0, 1/7)", "equivalent_wavevectors": 2, "frequency_cm-1": 30, "speed_km_per_s": 3.3, "lifetime_ps": 90, "percent_of_heat": 2.1}, {"branch": 2, "at": "q = (1/5, 0, 0)", "equivalent_wavevectors": 2, "frequency_cm-1": 23, "speed_km_per_s": 3.1, "lifetime_ps": 140, "percent_of_heat": 2.1}], "heat_capacity_weighted_anharmonic_linewidth_percent_of_frequency": 1.5, "cubic_forces_at_classical_thermal_displacements_percent_of_harmonic": 16, "four_phonon_percent_of_heat_carrying_phonons_scattering": 4, "tunnelling_percent_of_conductivity": 4}, "structure": {"cell": {"a": 9.718, "b": 9.221, "c": 5.307, "beta": 99.38}, "sites": [["Mn", "4e", 0, 0.086, 0.25], ["Ga", "8f", 0.1902, 0.407, 0.3017], ["Mo", "4e", 0, 0.7288, 0.25], ["O", "8f", 0.1081, 0.2613, 0.0984], ["O", "8f", 0.118, 0.1021, 0.6354], ["O", "8f", 0.1359, 0.4219, 0.623]], "relaxed_in": "r²SCAN+U (U = 1.7 eV on Mn and 2.7 eV on Mo)", "starting_structure": "a calculated one from the Alexandria database"}, "ground_state": {"method": "r²SCAN+U", "program": "dft", "energy_above_hull_meV_per_atom": 56, "magnetic_order": "antiferromagnetic"}, "notes_on_the_results": {"notes": ["The conductivity would be 4% higher without four-phonon scattering, and unchanged in the relaxation-time approximation.", "Our own correction for the longest sound waves, which phono3py's mesh samples poorly, gives 17% of the conductivity.", "The grains' walls are taken to scatter every phonon. The conductivity in grains includes 0.41 W/(m K) of tunnelling, which was calculated again with the walls' scattering added to the modes' widths. The values by axis within one grain include tunnelling.", "Tunnelling isn't calculated again for the mean values without four-phonon scattering and with one isotope of each element, but is held at 0.41 W/(m K).", "By the fitted force constants, the lowest optical mode at Γ is 94 cm⁻¹, with 44% of its kinetic energy on Ga, 27% on Mn, 16% on Mo and 12% on O; and the lowest mode of the waves that double the cell, at q = (1/2, 1/2, 0), is 69 cm⁻¹, with 38% of its kinetic energy on Ga, 23% on Mn, 20% on Mo and 18% on O. A mode can be low because its atoms are heavy, so these shares needn't show which atom is held most loosely.", "A separate calculation of its harmonic spectrum, by frozen waves, found no imaginary mode at its own wavevectors.", "The remaining notes are on the crystal's structure and ground state.", "In rougher runs, whose k-points may differ, another magnetic order lies only 1.7 meV per Mn or Mo atom above the one that is given, and has a gap in r²SCAN+U that is about 0.4 eV narrower."]}, "run_times": {"this_property": ["Drawing of randomly displaced supercells: 3 s on 4 vCPUs (AMD EPYC).", "r²SCAN+U single point, 74 runs (spin-polarised): from 25 s (60 atoms, 2×2×2 k-mesh) to 3.8 min (100 atoms, 2×2×2 k-mesh) on 16 vCPUs, summing to 85 min.", "PBEsol+U single point, 4 runs (20 atoms, spin-polarised): from 21 s (24 k-points, light settings) to 32 s (48 k-points) on 4 vCPUs (Intel Xeon), summing to 1.7 min.", "PBEsol+U single point (20 atoms, 180 k-points, spin-polarised): 20 s on 16 vCPUs (AMD EPYC).", "PBEsol+U search for the lowest filling of the orbitals, 2 runs (20 atoms, 12 k-points, spin-polarised, light settings): 14 to 55 s each on 4 vCPUs.", "PBEsol+U relaxation (20 atoms, 48 k-points, spin-polarised, 5 steps): 15 s on 16 vCPUs (AMD EPYC).", "PBEsol+U single point with band energies, 2 runs (20 atoms, 180 k-points, spin-polarised): 20 s (bands at 31 k-points) and 36 s (bands at 97 k-points) on 16 vCPUs (AMD EPYC).", "PBEsol+U DFPT permittivity and Born charges with their ground state (20 atoms, 64 k-points, further k-points of its own for the field's response, spin-polarised): 85 s on 16 vCPUs (AMD EPYC).", "phono3py and FourPhonon, phonon Boltzmann transport with three-phonon scattering and randomly sampled four-phonon processes, after a fit of force constants to given forces (20 atoms, 350 three-phonon q-points): 7.0 min on 16 vCPUs (AMD EPYC).", "Together these used 25 vCPU-hours."]}}